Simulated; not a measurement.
{"formula": "PbCd(SeO4)2", "space_group": "R-3", "property": "refractive index and optical absorption", "method": {"name": "r²SCAN by independent particles, moved to HSE06's gap, without excitons, local fields, phonons or spin–orbit coupling", "program": "dft", "known_error": "In our tests on 54 crystals with direct gaps over 1.2 eV, it missed the refractive index measured below the gap by 3% on average, while Abbe numbers were about a quarter too high, and absorption near the edge was often only half the measured."}, "notes": ["If p, d or f levels of Pb form a band edge, spin–orbit coupling mixes them, which can brighten a weak or forbidden transition, though not one that parity forbids, and can shrink the spread between polarisations.", "The onsets share the error of HSE06's gap. In our tests on 56 compounds of Tl, Pb or Bi, HSE06 without spin–orbit coupling missed the measured gap by 0.5 eV on average, and was usually too wide.", "Coordinates of k are in the reciprocal axes of the conventional cell.", "The remaining notes are on the crystal's structure and ground state.", "The gap in r²SCAN is typically 20 to 30% too narrow, by our tests.", "With spin–orbit coupling a gap in r²SCAN is usually too narrow, so it needn't be nearer the real one than the gap without."], "caution": "Some of these results are doubtful; see the notes after them.", "structure": {"cell": {"a": 5.106, "c": 22.024}, "sites": [["Pb", "3a", 0, 0, 0], ["Cd", "3b", 0, 0, 0.5], ["Se", "6c", 0, 0, 0.2513], ["O", "6c", 0, 0, 0.3261], ["O", "18f", 0.014, 0.3704, 0.4378]], "relaxed_in": "r²SCAN", "starting_structure": "a calculated one from the Alexandria database"}, "values": {"refractive_index_at_long_wavelengths": 1.92, "electronic_permittivity": 3.67, "refractive_index_at_589_nm": 1.95, "refractive_index_at_589_nm_by_polarisation": {"across c": 1.96, "along c": 1.93}, "birefringence_at_long_wavelengths": 0.034, "birefringence_at_589_nm": 0.037, "abbe_number": 38, "onset_of_direct_absorption_at_1_per_μm_eV": 5.42, "onset_above_band_gap_eV": 0.35, "onset_of_direct_absorption_at_10_per_μm_eV": 5.95, "direct_absorption_at_589_nm_per_μm": 0, "efficiency_of_an_ideal_solar_cell_0.5_μm_thick_by_direct_absorption_percent": 0.0}, "ground_state": {"method": "r²SCAN", "program": "dft", "energy_above_hull_meV_per_atom": 38, "magnetic_order": "none"}, "notes_on_the_results": {"notes": ["Every transition is moved up by 1.17 eV, which makes the least direct gap 5.27 eV, as in HSE06. The band gap in HSE06 is 5.07 eV, and without phonons nothing is absorbed between the two.", "The transition across r²SCAN's least direct gap, at the zone-boundary point k = (0, 0, 1.5), is forbidden or nearly so: its Kane energy 2|p|²/m is under 0.01 eV. The first transition at that point whose mean Kane energy is 1 eV or more lies 0.13 eV higher.", "Some polarisation reaches 1 per μm at 5.41 eV, and at 5.61 eV all of them do, a spread of 0.21 eV. By axis, it is first reached at 5.41 eV across c and 5.61 eV along c.", "Up to 12 eV, the mean ε₂, smoothed by 0.1 eV, has peaks of 4.8 at 6.7 eV, 4.9 at 7.4 eV, 5.1 at 8.0 eV and 4.4 at 10.9 eV.", "Spin–orbit coupling, which is left out, narrows the least direct gap by 0.25 eV, and may move the onsets by as much."]}, "run_times": {"this_property": ["HSE06 single point with band energies (12 atoms, 32 k-points, bands at 1 k-point): 9 s on 16 vCPUs (Intel Xeon).", "r²SCAN single point with independent-particle optics (12 atoms, 108 k-points, 94 bands, k·p interpolation between the k-points): 37 s on 4 vCPUs (Intel Xeon).", "r²SCAN single point with independent-particle optics (12 atoms, 108 k-points, 1 k-point for the optics, 22 empty bands): 13 s on 4 vCPUs (Intel Xeon).", "Together these used 5.7 vCPU-minutes."]}}